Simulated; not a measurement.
{"formula": "K2Pb2Ge2O7", "space_group": "P-3", "property": "effective masses", "method": {"name": "r²SCAN without spin–orbit coupling or phonons, as the bare bands' conductivity masses, averaged over each edge's carriers at 300 K", "program": "The DFT code and BoltzTraP2 26.3.1", "known_error": "We have no test on bands as narrow as its holes', whose masses depend strongly on the functional, and whose real carriers often hop as small polarons, while in our tests the electrons' masses of 12 semiconductors were 8% off HSE06's."}, "notes": ["A carrier's mass is the harmonic mean over directions.", "The distance to the next band is the least at one k-point, among the states within 0.1 eV of the edge.", "Spin–orbit coupling on its heavy atoms can change the masses markedly.", "Coordinates of k are in the reciprocal axes of the conventional cell.", "The remaining notes are on the crystal's structure and ground state.", "The gap in r²SCAN is typically 20 to 30% too narrow, by our tests."], "structure": {"cell": {"a": 5.786, "c": 7.911}, "sites": [["K", "2d", "1/3", "2/3", 0.4241], ["Pb", "2d", "1/3", "2/3", 0.8816], ["Ge", "2c", 0, 0, 0.2255], ["O", "1a", 0, 0, 0], ["O", "6g", 0.1156, 0.3274, 0.708]], "relaxed_in": "r²SCAN", "starting_structure": "a calculated one from the Materials Project"}, "values": {"electron_mass_mₑ": 0.59, "electron_masses_by_direction_mₑ": {"in the ab plane": 0.48, "along c": 1.1}, "electron_density_of_states_mass_mₑ": 0.96, "effective_density_of_conduction_states_at_300_K_per_cm3": 2.4e+19, "conduction_bottom_at": "near k = (0.67, −0.33, 0.11)", "distance_to_the_next_conduction_band_eV": 1.7, "hole_mass_mₑ": 3.4, "hole_masses_by_direction_mₑ": {"in the ab plane": 6.8, "along c": 1.7}, "hole_density_of_states_mass_mₑ": 4.4, "effective_density_of_valence_states_at_300_K_per_cm3": 2.3e+20, "valence_top_at": "Γ", "distance_to_the_next_valence_band_eV": 0.39}, "ground_state": {"method": "r²SCAN", "program": "dft", "energy_above_hull_meV_per_atom": 0, "magnetic_order": "none"}, "run_times": {"this_property": ["r²SCAN single point with band energies, 2 runs (13 atoms, 48 k-points): 7 s (bands at 1 k-point) and 20 s (bands at 52 k-points) on 4 vCPUs (AMD EPYC).", "r²SCAN single point with band energies, 4 runs (13 atoms, 48 k-points): from 10 s (bands at 320 k-points) to 16 s (bands at 183 k-points) on 16 vCPUs (AMD EPYC), summing to 50 s.", "BoltzTraP2, band interpolation and Boltzmann transport (13 atoms, 3 bands, 483 irreducible k-points): 10 s on 4 vCPUs (AMD EPYC).", "Together these used 16 vCPU-minutes."]}}